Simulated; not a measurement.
{"formula": "Ca5Nb4O15", "space_group": "P-3m1", "property": "Seebeck coefficient against doping and temperature", "of": {"carriers": "holes"}, "method": {"name": "Boltzmann equation at a constant relaxation time, on r²SCAN's bands with spin–orbit coupling", "program": "The DFT code and BoltzTraP2 26.3.1", "known_error": "In our only tests with gaps over 1 eV in r²SCAN, on three oxides and TiCoSb, whose gaps reach 2.2 eV, it fell short of all 14 measured coefficients, typically by a third. Our checks add no k-points between the lines that a note describes, so a value can occasionally be off by several times what they show, above all where many bands cross near an edge, as in a supercell."}, "notes": ["Each mass is that of one parabolic band with as many holes and the same conductivity or Seebeck coefficient.", "The values without an axis are for grains of all orientations side by side.", "While one sign of carrier conducts, the coefficient depends on how the relaxation time changes with energy, and not on its length. The second set of values has scattering in proportion to the density of states, which in doped crystals missed measurements by more, nearly always falling short, and sometimes had the wrong sign.", "Doping only moves the Fermi level in the static crystal's bands, which is crude at 10²¹ per cm³. Phonon drag and polarons are left out, and whether the crystal can be so doped or so heated isn't calculated.", "The remaining notes are on the crystal's structure and ground state.", "In a wide-gap oxide of Ti, V, Nb, Ta, Mo or W, the gap in r²SCAN is typically 0 to 15% below the measured edge of absorption, by our tests."], "caution": "Some of these results are doubtful; see the notes after them.", "structure": {"cell": {"a": 5.576, "c": 11.302}, "sites": [["Ca", "1a", 0, 0, 0], ["Ca", "2d", "1/3", "2/3", 0.2349], ["Ca", "2d", "1/3", "2/3", 0.549], ["Nb", "2c", 0, 0, 0.3218], ["Nb", "2d", "1/3", "2/3", 0.894], ["O", "3e", 0.5, 0, 0], ["O", "6i", 0.1629, 0.8371, 0.8048], ["O", "6i", 0.1727, 0.8273, 0.3948]], "relaxed_in": "r²SCAN", "starting_structure": "a guess, made by putting other elements into another crystal's structure, and relaxing or resizing it with learned potentials"}, "values": {"net_doping_per_cm3": [1e+18, 1e+19, 1e+20, 1e+21], "seebeck_coefficient_microvolt_per_K": {"300 K": [659, 463, 283, 158], "600 K": [800, 602, 405, 219], "900 K": [838, 639, 441, 244]}, "seebeck_coefficient_with_scattering_by_density_of_states_microvolt_per_K": {"300 K": [528, 330, 142, 46], "600 K": [690, 492, 300, 157], "900 K": [777, 579, 383, 208]}, "seebeck_coefficient_by_axis_microvolt_per_K": {"a": {"300 K": [664, 468, 289, 168], "600 K": [808, 610, 414, 226], "900 K": [842, 644, 445, 247]}, "c": {"300 K": [637, 440, 257, 106], "600 K": [747, 549, 352, 165], "900 K": [803, 605, 407, 216]}}, "conductivity_over_relaxation_time_1e18_per_ohm_m_s": {"300 K": [0.0084, 0.083, 0.76, 5.7], "600 K": [0.006, 0.06, 0.6, 5.7], "900 K": [0.0056, 0.056, 0.56, 5.4]}, "conductivity_over_relaxation_time_by_axis_1e18_per_ohm_m_s": {"a": {"300 K": [0.01, 0.1, 0.92, 7.2], "600 K": [0.0078, 0.078, 0.78, 7.5], "900 K": [0.0074, 0.074, 0.74, 7.3]}, "c": {"300 K": [0.0049, 0.048, 0.43, 2.9], "600 K": [0.0025, 0.025, 0.24, 2.0], "900 K": [0.0019, 0.019, 0.18, 1.6]}}, "fermi_level_below_the_valence_band_top_eV": {"300 K": [-0.12, -0.06, 0.0, 0.08], "600 K": [-0.33, -0.21, -0.09, 0.04], "900 K": [-0.56, -0.38, -0.2, -0.01]}, "conductivity_mass_in_electron_masses": {"300 K": [3.4, 3.4, 3.7, 4.9], "600 K": [4.7, 4.7, 4.7, 5.0], "900 K": [5.1, 5.1, 5.1, 5.2]}, "seebeck_mass_in_electron_masses": {"300 K": [3.6, 3.7, 4.1, 6.6], "600 K": [5.4, 5.4, 5.4, 5.6], "900 K": [4.8, 4.8, 4.8, 4.7]}, "highest_power_factor_over_relaxation_time_1e10_W_per_m_K2_s": {"300 K": 14, "600 K": 27, "900 K": 32}, "doping_at_that_power_factor_per_cm3": {"300 K": 1e+21, "600 K": 1e+21, "900 K": 1e+21}, "seebeck_coefficient_at_that_power_factor_microvolt_per_K": {"300 K": 158, "600 K": 219, "900 K": 244}, "gap_of_these_bands_eV": 3.09}, "ground_state": {"method": "r²SCAN", "program": "dft", "energy_above_hull_meV_per_atom": 94, "magnetic_order": "none"}, "notes_on_the_results": {"notes": ["The bands have a gap of 3.09 eV, against a gap of 3.12 eV without spin–orbit coupling.", "Within 0.3 eV of their top, the valence bands have maxima at A (one valley), at Γ (one valley, shared by 2 bands, 0.10 eV lower) and at Γ (one valley, 0.13 eV lower). Valleys with a barrier of under 15 meV between them count as one. Where two bands cross, the interpolation can make the crossing look like a valley.", "The sums count the calculated bands' states within 1.2 eV of the band edges, with BoltzTraP2's limit on the Fermi function's argument (fd._FD_XMAX) set to 60. For the second set, our script finds the mean squared velocity at each energy in bins of 0.005 meV, on up to eight randomly shifted k-meshes.", "BoltzTraP2 interpolated the bands from 221 k-points that symmetry leaves distinct, and misses further points near the edges by about 3 meV. The crystal's lattice planes lie up to 11.3 Å apart, so each k-point near a band edge was put on a line of 16 across the zone, at right angles to those planes. As a check, the sums were repeated with lines of half as many, and with a Fourier series that is smoother from one line to the next, each time with other random shifts. That changes the given tables of Seebeck coefficients and conductivities by 5% or less, with a coefficient's size taken as at least 86 μV/K and at most 500.", "The highest power factor is sought among the dopings of 10¹⁷ to 10²¹ per cm³ that give the coefficient the carriers' own sign, and leave the Fermi level within 0.5 eV of the gap. At 300, 600 and 900 K it is still rising at one of those limits."]}, "run_times": {"this_property": ["r²SCAN+SOC single point with band energies, 2 runs (24 atoms, 36 k-points): 26 s (bands at 28 k-points) and 72 s (bands at 91 k-points) on 16 vCPUs (AMD EPYC).", "r²SCAN+SOC single point with band energies (24 atoms, 36 k-points, bands at 136 k-points): 3.0 min on 16 vCPUs (Intel Xeon).", "BoltzTraP2, band interpolation and Boltzmann transport, 3 runs (24 atoms, 20 bands): from 21 s (113 irreducible k-points) to 26 s (221 irreducible k-points) on 4 vCPUs (Intel Xeon), summing to 73 s.", "BoltzTraP2, band interpolation and search for valleys (24 atoms, 20 bands, 91 irreducible k-points): 2 s on 4 vCPUs (AMD EPYC).", "Together these used 79 vCPU-minutes."]}}